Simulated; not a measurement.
{"material": "amorphous SiO₂/largely crystalline HfO₂ with an oxide layer of 75% Lu and 25% Nb", "family": "dipole layers between amorphous silica and largely crystalline hafnia", "design": {"dopant": "Lu", "codopant": "Nb", "share": 25}, "added_cations_1e14_per_cm2": {"Lu": 5.44, "Nb": 1.81}, "method": "Learned potentials made this structure. NEP89 quenched the two films, and PET-MAD relaxed them, and then, with every mass set to 25 u, melted the middle of the stack at 5000 K, held it at 3200 K for 4.5 ps, cooled it to 1400 K in 9 ps and then to 100 K, and relaxed it. r²SCAN at 500 eV (PAW, Γ point, dipole correction) then relaxed it for up to 12 steps, towards 0.12 eV/Å. Atoms tagged 0 stayed where the potentials put them, and those tagged 2 moved as one body. The undoped stacks' and crystalline oxides' values were calculated beforehand in the DFT code, with the same PAW files. A threshold shift is the vacuum step of a blank, which is the same stack with a layer of HfO₂, less this stack's.", "check_against_measurements": "This method missed its check: for six elements, differences between mean shifts were 0.32 V off, where 0.25 was allowed and predicting no change gives 0.44. That supports a large change's direction, and not its size. The other quantities are unchecked. No measured shift was compared for Lu. No measured shift was compared for Nb.", "limits": "There is no silicon channel, gate metal or fixed charge, and the layer was put at the interface by hand. The potentials have no explicit long-range electrostatics. PET-MAD's energies favour large dipoles more than r²SCAN's do, so it probably exaggerates differences between layers. The slab's free faces can set its gap. The melt's height is fixed by an assumed volume for each oxide, which the added thickness mostly repeats.", "note": "This is one small glass. Its step scatters from glass to glass by 0.6 to 1.2 V, depending on the layer, so only the mean of many is a prediction. A state's shares are as the DFT code divides it among the atoms, and another division would give other shares.", "zero_of_the_shifts": "The blank only adds HfO₂ to HfO₂, which should shift nothing, yet its vacuum step lies 0.26 ± 0.05 V from that of the stack with no layer, for an unknown cause. So the zero of these shifts is unsure by about that much, and those from the blank were mostly more negative than the measured ones. This layer's mean shift is negative from the blank and positive from the stack with no layer, so the calculation doesn't show which way it moves a threshold.", "threshold_shift_of_all_cells_V": {"mean": -0.088, "standard_error": 0.078, "cells": 126, "mean_from_the_stack_with_no_layer": 0.186}, "r2SCAN": {"vacuum_step_hafnia_less_silica_eV": -1.881, "slab_gap_eV": 3.13, "highest_filled_state_shares": {"Si": 0.03, "O": 0.93, "Hf": 0.01, "Nb": 0.0, "Lu": 0.03}, "lowest_empty_state_shares": {"Si": 0.0, "O": 0.34, "Hf": 0.08, "Nb": 0.58, "Lu": 0.0}, "threshold_shift_V": -0.14, "largest_force_left_eV_per_angstrom": 0.218, "dopants": {"Lu": {"effective_coordination_number": 5.0, "oxygen_bond_angstrom": 2.203, "share_of_its_oxygens_on_Si": 0.64, "share_of_its_oxygens_on_Hf": 0.5}, "Nb": {"effective_coordination_number": 4.88, "oxygen_bond_angstrom": 1.951, "share_of_its_oxygens_on_Si": 0.0, "share_of_its_oxygens_on_Hf": 0.92}}, "Si_O_Si_bridges": 40, "oxygens_on_one_Si": 16, "O_O_bonds": 0}, "structure_from_the_learned_potentials": {"cell_angstrom": [10.5, 10.5, 29.0], "elements": "Si O O Si O O Si O O O O O O O O O O O Si Si O Si O O O O Si Si O O Si O O Si Si O Si O Si Si O O O O Si Si O O O O O O O Si Si O O O Si Si Si O O Si O O O Si O O O Si O Hf Hf O Hf O O O Hf O O Hf O O O O O O Hf Hf Hf O O O O Hf O Hf Hf O O Hf Hf O O Hf O Hf Hf O Hf O Hf O Hf O O O O O Hf O O Hf O O O Hf O O O O O O O O O O O Hf O Hf Nb Lu O Lu O Lu O O Lu O O Lu O O Lu Nb O O O O O O", "tags": "1101100101110010011011110110010001000101000001111001001000110110100010101112221221122122211212112222111212211222211211112211221211212112212211121111111111111111111111", "positions_angstrom": [[3.028, 8.335, 10.166], [3.371, 6.894, 9.494], [6.627, 9.704, 5.258], [9.778, 0.51, 13.209], [7.357, 0.237, 19.34], [6.718, 4.893, 7.452], [4.509, 2.993, 8.165], [5.887, 2.925, 9.019], [7.6, 8.615, 7.55], [9.961, 9.582, 18.079], [1.888, 1.088, 14.744], [7.148, 10.183, 9.911], [5.556, 5.339, 5.114], [1.045, 4.351, 5.775], [3.966, 9.582, 9.628], [8.348, 3.036, 8.115], [1.243, 9.675, 5.389], [7.416, 4.784, 10.061], [1.179, 2.976, 12.259], [0.204, 8.68, 6.165], [3.378, 8.12, 11.696], [7.268, 0.17, 11.503], [0.396, 9.862, 13.678], [8.817, 1.251, 14.269], [4.457, 6.346, 7.234], [6.055, 9.847, 12.227], [3.053, 2.2, 14.596], [7.862, 9.688, 6.334], [9.864, 2.401, 6.078], [9.771, 2.752, 10.148], [4.021, 10.445, 8.274], [7.293, 3.114, 5.667], [2.915, 6.08, 5.141], [0.656, 2.3, 9.54], [3.371, 5.82, 8.297], [4.822, 3.277, 6.585], [7.117, 3.914, 8.695], [6.929, 7.017, 16.033], [1.555, 5.878, 6.031], [7.459, 6.319, 10.91], [3.652, 4.265, 8.714], [3.831, 10.454, 5.154], [1.917, 5.953, 7.612], [3.85, 1.557, 8.364], [6.113, 4.17, 6.113], [1.801, 9.959, 14.545], [7.36, 7.474, 9.808], [0.244, 4.281, 12.486], [6.281, 6.476, 11.994], [1.891, 1.73, 6.007], [5.171, 9.845, 7.293], [1.75, 2.724, 10.736], [8.015, 0.734, 6.823], [0.844, 2.901, 6.511], [7.43, 8.388, 15.19], [9.223, 9.119, 5.657], [2.683, 10.059, 7.439], [0.941, 3.118, 8.125], [0.35, 9.578, 9.228], [7.861, 8.885, 9.192], [2.395, 0.167, 5.952], [2.465, 3.203, 13.351], [5.787, 4.04, 14.936], [8.362, 2.306, 6.644], [1.484, 8.785, 10.055], [4.749, 7.971, 5.235], [0.517, 7.113, 5.773], [4.431, 6.442, 5.62], [9.38, 9.125, 9.707], [0.293, 8.938, 7.772], [0.649, 0.678, 9.26], [5.069, 9.499, 5.694], [8.012, 9.556, 16.147], [6.275, 2.07, 19.763], [8.839, 3.799, 18.675], [3.619, 9.075, 22.066], [4.736, 7.326, 22.355], [6.101, 0.323, 23.827], [1.421, 7.471, 18.533], [3.617, 5.58, 22.067], [4.734, 0.325, 22.352], [5.209, 7.259, 20.135], [8.092, 4.347, 13.615], [7.4, 9.069, 23.456], [3.619, 2.077, 22.065], [7.429, 8.199, 18.507], [8.869, 5.572, 22.067], [6.145, 2.069, 21.869], [8.544, 0.319, 23.878], [7.921, 5.734, 19.206], [6.062, 9.083, 19.55], [2.151, 9.073, 23.46], [3.356, 4.152, 17.817], [3.295, 3.827, 23.879], [1.223, 6.3, 14.509], [5.258, 4.866, 17.881], [8.544, 3.818, 23.876], [4.734, 3.828, 22.353], [8.549, 7.321, 23.884], [7.396, 2.068, 23.453], [1.188, 7.179, 16.42], [4.874, 0.449, 20.195], [2.065, 0.05, 19.395], [2.148, 2.075, 23.455], [4.746, 8.464, 13.009], [0.852, 3.826, 23.829], [8.871, 9.069, 22.066], [0.577, 9.099, 19.594], [9.955, 2.006, 18.223], [9.988, 7.321, 22.358], [9.984, 3.82, 22.353], [0.9, 9.064, 21.876], [7.399, 5.57, 23.456], [7.533, 2.319, 18.052], [8.273, 6.686, 17.463], [3.3, 7.328, 23.886], [0.793, 1.906, 19.716], [4.484, 6.636, 13.984], [0.221, 1.696, 12.552], [3.135, 3.31, 15.834], [6.147, 9.067, 21.872], [6.107, 7.321, 23.829], [8.51, 0.326, 17.672], [10.297, 5.35, 18.14], [6.102, 3.824, 23.827], [2.148, 5.576, 23.459], [10.178, 0.33, 20.318], [0.895, 2.069, 21.871], [7.953, 4.578, 16.93], [6.288, 3.389, 16.738], [6.146, 5.571, 21.871], [8.18, 7.579, 13.988], [0.897, 5.569, 21.873], [6.556, 1.529, 15.902], [10.44, 3.838, 20.158], [3.295, 0.327, 23.877], [8.868, 2.068, 22.063], [4.923, 2.283, 18.095], [0.857, 7.32, 23.834], [0.853, 0.325, 23.828], [7.52, 3.596, 20.179], [6.059, 5.413, 19.813], [4.947, 3.762, 20.266], [9.985, 0.32, 22.354], [3.634, 0.727, 18.481], [6.526, 5.851, 14.075], [8.893, 6.028, 11.61], [5.032, 0.042, 15.704], [2.482, 5.14, 19.36], [3.02, 5.243, 14.57], [9.752, 7.017, 16.177], [2.452, 2.487, 18.711], [8.765, 3.698, 11.594], [3.242, 0.583, 16.758], [10.213, 7.333, 20.287], [9.74, 6.026, 13.619], [5.982, 8.946, 14.689], [4.499, 1.599, 14.26], [6.976, 2.317, 13.927], [0.796, 5.803, 19.644], [1.586, 8.99, 15.835], [8.775, 10.307, 12.107], [3.336, 9.53, 14.063], [2.694, 5.714, 16.66], [7.188, 1.809, 11.825], [4.971, 9.781, 17.962]]}, "structure_after_r2SCAN": {"cell_angstrom": [10.5, 10.5, 29.0], "elements": "Si O O Si O O Si O O O O O O O O O O O Si Si O Si O O O O Si Si O O Si O O Si Si O Si O Si Si O O O O Si Si O O O O O O O Si Si O O O Si Si Si O O Si O O O Si O O O Si O Hf Hf O Hf O O O Hf O O Hf O O O O O O Hf Hf Hf O O O O Hf O Hf Hf O O Hf Hf O O Hf O Hf Hf O Hf O Hf O Hf O O O O O Hf O O Hf O O O Hf O O O O O O O O O O O Hf O Hf Nb Lu O Lu O Lu O O Lu O O Lu O O Lu Nb O O O O O O", "tags": "1101100101110010011011110110010001000101000001111001001000110110100010101112221221122122211212112222111212211222211211112211221211212112212211121111111111111111111111", "positions_angstrom": [[3.045, 8.332, 10.169], [3.38, 6.895, 9.483], [6.627, 9.704, 5.258], [9.924, -0.093, 13.164], [7.163, -0.679, 19.757], [6.718, 4.893, 7.452], [4.509, 2.993, 8.165], [5.888, 2.924, 9.018], [7.6, 8.615, 7.55], [10.012, 8.396, 18.109], [1.731, 0.33, 14.858], [7.04, 9.882, 10.047], [5.556, 5.339, 5.114], [1.045, 4.351, 5.775], [3.958, 9.588, 9.63], [8.348, 3.036, 8.115], [1.243, 9.675, 5.389], [7.399, 4.699, 10.104], [1.087, 2.446, 12.281], [0.204, 8.68, 6.165], [3.457, 8.042, 11.672], [7.264, -0.265, 11.653], [0.442, 9.154, 13.585], [9.123, 0.77, 14.266], [4.457, 6.346, 7.234], [6.091, 9.416, 12.435], [2.838, 1.474, 14.616], [7.862, 9.688, 6.334], [9.864, 2.401, 6.078], [9.76, 2.556, 10.137], [4.021, 10.445, 8.274], [7.293, 3.114, 5.667], [2.915, 6.08, 5.141], [0.68, 2.234, 9.51], [3.371, 5.82, 8.297], [4.822, 3.277, 6.585], [7.117, 3.914, 8.695], [6.943, 6.322, 16.25], [1.555, 5.878, 6.031], [7.567, 6.182, 10.998], [3.652, 4.265, 8.714], [3.831, 10.454, 5.154], [1.917, 5.953, 7.612], [3.85, 1.557, 8.364], [6.113, 4.17, 6.113], [1.773, 9.194, 14.578], [7.642, 7.296, 9.841], [0.05, 3.639, 12.638], [6.347, 6.396, 12.053], [1.891, 1.73, 6.007], [5.171, 9.845, 7.293], [1.722, 2.57, 10.769], [8.015, 0.734, 6.823], [0.844, 2.901, 6.511], [7.391, 7.738, 15.415], [9.223, 9.119, 5.657], [2.683, 10.059, 7.439], [0.941, 3.118, 8.125], [0.39, 9.574, 9.217], [7.906, 8.776, 9.202], [2.395, 0.167, 5.952], [2.288, 2.593, 13.468], [5.639, 3.532, 15.065], [8.362, 2.306, 6.644], [1.488, 8.758, 10.077], [4.749, 7.971, 5.235], [0.517, 7.113, 5.773], [4.431, 6.442, 5.62], [9.386, 9.237, 9.669], [0.293, 8.938, 7.772], [0.752, 0.646, 9.16], [5.069, 9.499, 5.694], [7.897, 8.928, 16.384], [6.036, 1.092, 19.819], [8.602, 2.768, 18.72], [3.389, 8.056, 22.138], [4.506, 6.308, 22.427], [5.871, -0.695, 23.9], [1.328, 6.427, 18.672], [3.387, 4.562, 22.139], [4.504, -0.693, 22.425], [5.065, 6.294, 20.189], [8.039, 3.9, 13.672], [7.17, 8.05, 23.528], [3.389, 1.059, 22.137], [7.541, 7.536, 18.672], [8.639, 4.554, 22.139], [5.915, 1.051, 21.941], [8.314, -0.699, 23.95], [7.656, 4.842, 19.245], [5.912, 8.141, 19.673], [1.921, 8.055, 23.532], [3.148, 3.191, 17.895], [3.065, 2.809, 23.951], [1.314, 5.567, 14.592], [5.038, 3.91, 18.006], [8.314, 2.799, 23.949], [4.503, 2.81, 22.425], [8.318, 6.303, 23.956], [7.166, 1.05, 23.526], [1.174, 6.363, 16.489], [4.636, -0.536, 20.287], [1.921, -0.923, 19.498], [1.918, 1.057, 23.527], [4.856, 7.831, 12.959], [0.622, 2.808, 23.901], [8.64, 8.05, 22.138], [0.548, 8.038, 19.7], [9.74, 0.963, 18.369], [9.758, 6.302, 22.43], [9.754, 2.802, 22.426], [0.669, 8.046, 21.948], [7.169, 4.552, 23.528], [7.289, 1.272, 18.116], [8.278, 5.846, 17.647], [3.07, 6.31, 23.958], [0.628, 0.885, 19.79], [4.442, 5.954, 13.871], [0.406, 0.978, 12.372], [3.024, 2.464, 15.936], [5.917, 8.049, 21.944], [5.877, 6.303, 23.901], [8.476, -0.852, 18.182], [10.038, 4.356, 18.268], [5.872, 2.806, 23.899], [1.918, 4.558, 23.531], [9.943, -0.74, 20.319], [0.665, 1.051, 21.943], [7.781, 3.647, 17.023], [6.087, 2.553, 16.76], [5.916, 4.553, 21.943], [8.218, 6.988, 14.242], [0.666, 4.551, 21.945], [6.399, 0.924, 15.692], [10.204, 2.81, 20.242], [3.064, -0.691, 23.95], [8.638, 1.05, 22.135], [4.711, 1.304, 18.113], [0.627, 6.302, 23.906], [0.623, -0.693, 23.901], [7.254, 2.674, 20.206], [5.838, 4.41, 19.881], [4.695, 2.751, 20.35], [9.754, -0.698, 22.426], [3.484, -0.273, 18.495], [6.469, 5.315, 14.22], [8.909, 5.702, 11.768], [4.908, -0.6, 15.528], [2.252, 4.089, 19.469], [3.13, 4.488, 14.684], [9.761, 5.976, 16.255], [2.215, 1.482, 18.716], [8.642, 3.401, 11.557], [3.131, -0.478, 16.78], [10.021, 6.322, 20.36], [9.772, 5.467, 13.812], [5.942, 8.169, 14.804], [4.24, 0.896, 14.194], [7.357, 1.844, 14.044], [0.581, 4.765, 19.749], [1.431, 8.175, 15.808], [8.761, 9.77, 12.189], [3.337, 8.802, 14.18], [2.635, 4.869, 16.779], [7.269, 1.381, 11.966], [4.864, 8.807, 18.099]]}, "run_times": ["melt and quench of 2 cells with the learned potential PET-MAD, 64 runs (166 atoms): 3,004 to 6,030 s each on 4 vCPUs (AMD EPYC).", "r²SCAN relaxation, 127 runs (166 atoms): 113 to 1,209 s each on 16 vCPUs (AMD EPYC, Intel Xeon).", "HSE06 single point, 4 runs (166 atoms): 428 to 587 s each on 16 vCPUs (AMD EPYC)."]}